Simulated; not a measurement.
{"formula": "Sr2MnPt4Sb3", "space_group": "P-4m2", "property": "electric field gradients and quadrupole couplings", "method": {"name": "r²SCAN", "program": "dft", "known_error": "These runs use the DFT code's usual PAW data, as the ground state did."}, "notes": ["The gradients are for atoms at rest. Vzz is the tensor's principal value of largest size. A coupling is the size of eQVzz/h, for the isotope's tabulated quadrupole moment Q (Stone, IAEA, INDC(NDS)-0833, 2021). A site's number counts its element's sites in the structure's order.", "Spin–orbit coupling is left out, which can move the gradients at and beside Pt and Sb. In our tests it moved some heavy elements' by next to nothing, and Bi's in Bi₂Se₃ by over half.", "The gradients are those of the magnetic state, whose order, uneven filling of the orbitals or slight distortion can give a site a gradient or an asymmetry that the structure's symmetry forbids. Where it makes a site's atoms differ, the largest is given. An NQR line leaves out the hyperfine field of that order, which would split it.", "The remaining notes are on the crystal's structure and ground state.", "r²SCAN can give a metal moments that are too large, or that the real one lacks, and can choose the wrong order."], "caution": "Some of these results are doubtful; see the notes after them.", "values": {"sites": {"Sr": {"Vzz_1e21_V_per_m2": -0.46, "asymmetry": 0.14, "isotope": "87Sr", "quadrupole_coupling_size_MHz": 3.38, "highest_NQR_line_MHz": 0.562}, "Mn": {"Vzz_1e21_V_per_m2": 3.33, "asymmetry": 0.0, "isotope": "55Mn", "quadrupole_coupling_size_MHz": 26.5, "highest_NQR_line_MHz": 7.96}, "Pt1": {"Vzz_1e21_V_per_m2": 1.01, "asymmetry": 0.0, "Vzz_axis": "along c"}, "Pt2": {"Vzz_1e21_V_per_m2": 1.39, "asymmetry": 0.0, "Vzz_axis": "along c"}, "Pt3": {"Vzz_1e21_V_per_m2": 21.1, "asymmetry": 0.46, "Vzz_axis": "at right angles to c"}, "Sb1": {"Vzz_1e21_V_per_m2": -1.55, "asymmetry": 0.0, "isotope": "121Sb", "quadrupole_coupling_size_MHz": 20.4, "highest_NQR_line_MHz": 6.12}, "Sb2": {"Vzz_1e21_V_per_m2": null}}}, "structure": {"cell": {"a": 4.604, "c": 10.613}, "sites": [["Sr", "2g", 0, 0.5, 0.2549], ["Mn", "1a", 0, 0, 0], ["Pt", "1c", 0.5, 0.5, 0.5], ["Pt", "1d", 0, 0, 0.5], ["Pt", "2g", 0, 0.5, 0.8778], ["Sb", "1b", 0.5, 0.5, 0], ["Sb", "2g", 0, 0.5, 0.6299]], "relaxed_in": "r²SCAN", "starting_structure": "a calculated one from the Alexandria database"}, "ground_state": {"method": "r²SCAN", "program": "dft", "energy_above_hull_meV_per_atom": 44, "magnetic_order": "antiferromagnetic"}, "notes_on_the_results": {"notes": ["In 10²¹ V/m², Vzz comes out as −0.4 (asymmetry 0.03) at Sb2. That isn't given as a value, since it changes much with the k-points.", "At Pt1, a coarser mesh of k-points changes the gradient by 20%.", "At Pt2, a coarser mesh of k-points changes the gradient by 8%.", "By Löwdin's projections in the DFT code, Pt1's d orbitals hold 9.15 electrons, and dxy + dx²−y² − (dxz + dyz)/2 − dz² is +0.02, with z along the axis of Vzz; Pt2's d orbitals hold 9.15 electrons, and dxy + dx²−y² − (dxz + dyz)/2 − dz² is +0.02, with z along the axis of Vzz; Pt3's d orbitals hold 9.14 electrons, and dxy + dx²−y² − (dxz + dyz)/2 − dz² is −0.02, with z along the axis of Vzz. These counts move charge from anions to cations, so they compare only between sites with like neighbours, and to about 0.03 electron. A positive imbalance makes Vzz more positive, but uneven p orbitals, which aren't counted, often outweigh it.", "The gradient at Pt1, Pt2 and Pt3 is what is left of large parts that cancel.", "At Sr, Mn and Sb1, a coarser mesh of k-points may change the gradient by up to a quarter, or by 0.04 × 10²¹ V/m² where it is small.", "We haven't compared a gradient at Pt1, Pt2 and Pt3 with measurement, so the known error doesn't cover it."]}, "run_times": {"this_property": ["r²SCAN single point with electric field gradients (20 atoms, 392 k-points, spin-polarised): 4.8 min on 16 vCPUs (Intel Xeon).", "r²SCAN single point with electric field gradients on a coarser k-mesh as a check (20 atoms, 192 k-points, spin-polarised): 10 min on 4 vCPUs (Intel Xeon).", "r²SCAN single point (20 atoms, 192 k-points, spin-polarised): 41 s on 16 vCPUs (AMD EPYC).", "Together these used 2.1 vCPU-hours."]}}